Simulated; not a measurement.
{"formula": "HfCoAs", "space_group": "Pnma", "property": "Bader charges", "method": {"name": "r²SCAN, with Bader's analysis of the density", "program": "our DFT code", "known_error": "In our tests on over 100 crystals, our DFT code's and VASP's mean charges of an element differed by 0.01 e in the median, and by about 0.3 e at most, in perchlorates, where our DFT code's match a calculation with all the electrons."}, "notes": ["A Bader charge is not an oxidation state: in a salt it's usually smaller, and in an alloy it also counts how the atoms share the space.", "Our own script averages the atoms' charges, and gives any maximum of the density on a bond between two like atoms of a non-metal or metalloid to those atoms.", "Electrons between the atoms, as in an electride, count as an atom's unless the density has a maximum there.", "The values leave out spin–orbit coupling.", "The remaining notes are on the crystal's structure and ground state.", "A real form can lie above another if it is made at high pressure or temperature. DFT can also misrank two forms, as r²SCAN puts rutile above anatase, and hcp Co above bcc.", "r²SCAN puts the magnetic metals Cr, Fe and Co too low in energy beside many of their compounds, so one that has been made can seem unstable, most of all where that element is among its competing phases."], "caution": "The crystal's structure or ground state is in some doubt; see the notes after the results.", "structure": {"cell": {"a": 6.431, "b": 3.797, "c": 7.195}, "sites": [["Hf", "4c", 0.0193, 0.25, 0.1875], ["Co", "4c", 0.1377, 0.25, 0.5637], ["As", "4c", 0.2683, 0.25, 0.8849]], "relaxed_in": "r²SCAN", "starting_structure": "a calculated one from the Materials Project"}, "values": {"mean_charges_e": {"Hf": 1.58, "Co": -0.34, "As": -1.24}, "mean_basin_volumes_Å3": {"Hf": 13.3, "Co": 12.5, "As": 18.1}}, "ground_state": {"method": "r²SCAN", "program": "our DFT code", "energy_above_hull_meV_per_atom": 46, "magnetic_order": "none"}, "notes_on_the_results": {"notes": ["The remaining notes are on the crystal's structure and ground state.", "The crystal lies 46 meV per atom above another structure of this formula, one from Alexandria in space group F-43m.", "The ground state's bands, in r²SCAN, touch or overlap only slightly, and that functional can close a real gap."]}, "run_times": {"this_property": ["Our DFT code, r²SCAN single point with Bader charges (12 atoms, 224 k-points): 40 s on 4 vCPUs (AMD EPYC)."]}}